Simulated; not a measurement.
{"formula": "LaFe2Al8", "space_group": "Pbam", "property": "magnetic moments under pressure", "method": {"name": "r²SCAN, from cells of slightly less and more volume with the shape and atoms relaxed, at 0 K", "program": "dft", "known_error": "In our tests of r²SCAN on three strongly magnetic metals, the net moment's fall with pressure was within 12% of the measured one in two of them, but three times too small in YFe₂, and in 29 crystals whose d ln m/d ln V was 1 or more, another meta-GGA found no magnetic order in half, and typically differed by a factor of two in the rest."}, "notes": ["The remaining notes are on the crystal's structure and ground state.", "r²SCAN can give a metal moments that are too large, or that the real one lacks, and can choose the wrong order."], "values": {"log_moment_slope_with_log_volume": 3.73, "hydrostatic_bulk_modulus_GPa": 96.4}, "structure": {"cell": {"a": 12.528, "b": 14.334, "c": 4.068}, "sites": [["La", "4g", 0.1599, 0.1812, 0], ["Fe", "4g", 0.0314, 0.5868, 0], ["Fe", "4g", 0.1478, 0.9014, 0], ["Al", "2a", 0, 0, 0], ["Al", "2d", 0, 0.5, 0.5], ["Al", "4g", 0.0929, 0.7451, 0], ["Al", "4g", 0.1679, 0.4532, 0], ["Al", "4h", 0.0272, 0.8678, 0.5], ["Al", "4h", 0.0479, 0.3215, 0.5], ["Al", "4h", 0.1578, 0.6199, 0.5], ["Al", "4h", 0.1676, 0.0056, 0.5], ["Al", "4h", 0.2325, 0.828, 0.5]], "relaxed_in": "r²SCAN", "starting_structure": "a calculated one from the Materials Project"}, "ground_state": {"method": "r²SCAN", "program": "dft", "energy_above_hull_meV_per_atom": 0, "magnetic_order": "antiferromagnetic"}, "notes_on_the_results": {"notes": ["With 2% less and more volume (steps of 0.02 in ln V), and the shape and atoms relaxed, in the same magnetic order, the pressure changes by +2.02 and −1.84 GPa, which is a bulk modulus of 96.4 GPa. Each 1% of volume changes a by 0.34%, b by 0.34% and c by 0.32%.", "The integral of the spin density's size, which is 0.33 μB per atom, changes by −7.47% when squeezed and by +7.46% when stretched, so d ln m/d ln V is 3.73."]}, "run_times": {"this_property": ["r²SCAN relaxation in a fixed cell, 6 runs (88 atoms, 72 k-points, spin-polarised): from 8.3 min (2 steps) to 13 min (3 steps) on 16 vCPUs (AMD EPYC), summing to 59 min."]}}